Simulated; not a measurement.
{"formula": "MgMnGa2O6", "space_group": "R3", "property": "lattice thermal conductivity", "of": {"temperature_K": 300}, "method": {"name": "the phonons' Boltzmann equation with three-phonon, four-phonon and isotope scattering but none by spins, and wave-like tunnelling between branches, on forces from r²SCAN+U", "program": "The DFT code, phono3py 4.13 and FourPhonon 1.3, with our own scripts for the force constants", "known_error": "In our test of r²SCAN near 300 K on 44 crystals that are bonded in three dimensions, it lay typically 13% above single crystals' measured values and 50% above polycrystals', and one in ten was off by a factor of 2. None of those was a metal or a magnet, or held hydrogen."}, "notes": ["The conductivity is a mean over directions, for the perfect lattice as it is at 0 K, whether or not that survives to this temperature.", "The force constants were fitted to the forces in 70 randomly displaced supercells, with Born charges found by perturbation theory with PBEsol+U, on the crystal as relaxed in that, with a U of 3.9 eV on Mn.", "The strongest bonds set the cubic forces' share, which says little of a loosely held atom.", "The carriers' medians are weighted by the heat that each mode carries, and that of the free path needn't be the product of the other two. These medians follow whichever modes still carry the heat, so more scattering can raise them.", "Branches are counted from the lowest at each wavevector.", "The phonons' mesh has 1,089 wavevectors, and a listed mode's share of the heat is that of all its equivalent wavevectors together. The modes nearest Γ also stand for the longer waves that the mesh misses, so their shares, and those of the lowest frequencies, depend on the mesh.", "Tunnelling between branches is in the conductivity, and is left out of the shares of the heat and of the medians.", "The crystal is taken as perfectly ordered, and any mixing of its elements on one kind of site, as in a solid solution, would usually lower the conductivity, and greatly if their masses differ widely.", "An element's sites are numbered in the order in which the structure lists them.", "The heat capacity and the diffusivity too are the vibrations' alone.", "Wavevectors q are in the reciprocal axes of the conventional cell.", "The remaining notes are on the crystal's structure and ground state.", "In our tests on oxides, the gap in r²SCAN with a U missed measured ones by 0.5 eV on average, and was about as often too wide as too narrow.", "r²SCAN+U can choose the wrong magnetic order, or give one to a crystal that really has none."], "values": {"conductivity_W_per_m_K": 12, "conductivity_by_axis_W_per_m_K": {"a": 12, "b": 12, "c": 12}, "isotopically_pure_conductivity_W_per_m_K": 12, "conductivity_in_100_nm_grains_W_per_m_K": 6.6, "conductivity_by_axis_within_one_100_nm_grain_W_per_m_K": {"a": 6.7, "b": 6.7, "c": 6.4}, "frequency_below_which_heat_is_carried_in_100_nm_grains_cm-1": {"50%": 110, "90%": 259}, "percent_of_heat_by_the_lowest_three_branches_in_100_nm_grains": 84, "lattice_thermal_diffusivity_mm2_per_s": 3.9, "isochoric_heat_capacity_MJ_per_m3_K": 3.11, "heat_carriers": {"median_free_path_nm": 76, "median_speed_km_per_s": 4.3, "median_lifetime_ps": 14, "percent_of_heat_capacity_that_carries_half_the_heat": 0.46}, "frequency_below_which_heat_is_carried_cm-1": {"50%": 82, "90%": 156}, "percent_of_heat_by_frequency_cm-1": {"0 to 50": 16, "50 to 100": 47, "100 to 150": 25, "150 to 200": 4, "200 to 250": 1, "250 to 300": 2, "over 300": 3}, "percent_of_heat_by_branch": {"1": 20, "2": 38, "3": 33, "4": 1, "5": 1, "6": 1, "7 to 30": 6}, "modes_that_carry_the_most_heat": [{"branch": 3, "at": "q = (1/11, 0, 0)", "equivalent_wavevectors": 6, "frequency_cm-1": 58, "speed_km_per_s": 8.1, "lifetime_ps": 48, "percent_of_heat": 10.2}, {"branch": 3, "at": "q = (0, 0, 1/3)", "equivalent_wavevectors": 2, "frequency_cm-1": 64, "speed_km_per_s": 7.6, "lifetime_ps": 60, "percent_of_heat": 5.2}, {"branch": 2, "at": "q = (1/11, 0, 1/3)", "equivalent_wavevectors": 6, "frequency_cm-1": 50, "speed_km_per_s": 4.5, "lifetime_ps": 76, "percent_of_heat": 5.1}, {"branch": 2, "at": "q = (1/11, 0, 0)", "equivalent_wavevectors": 6, "frequency_cm-1": 32, "speed_km_per_s": 4.4, "lifetime_ps": 64, "percent_of_heat": 4.0}, {"branch": 2, "at": "q = (0, 1/11, 1/3)", "equivalent_wavevectors": 6, "frequency_cm-1": 50, "speed_km_per_s": 4.6, "lifetime_ps": 40, "percent_of_heat": 2.8}, {"branch": 3, "at": "q = (1/11, 0, 1/3)", "equivalent_wavevectors": 6, "frequency_cm-1": 85, "speed_km_per_s": 7.5, "lifetime_ps": 14, "percent_of_heat": 2.6}, {"branch": 1, "at": "q = (0, 1/11, 1/3)", "equivalent_wavevectors": 6, "frequency_cm-1": 49, "speed_km_per_s": 4.4, "lifetime_ps": 38, "percent_of_heat": 2.4}, {"branch": 1, "at": "q = (1/11, 0, 0)", "equivalent_wavevectors": 6, "frequency_cm-1": 29, "speed_km_per_s": 4.2, "lifetime_ps": 40, "percent_of_heat": 2.3}], "heat_capacity_weighted_anharmonic_linewidth_percent_of_frequency": 1.4, "cubic_forces_at_classical_thermal_displacements_percent_of_harmonic": 13, "four_phonon_percent_of_heat_carrying_phonons_scattering": 4, "tunnelling_percent_of_conductivity": 3}, "structure": {"cell": {"a": 4.978, "c": 13.484}, "sites": [["Mg", "3a", 0, 0, 0], ["Mn", "3a", 0, 0, 0.4882], ["Ga", "3a", 0, 0, 0.2841], ["Ga", "3a", 0, 0, 0.7919], ["O", "9b", 0.0125, 0.7137, 0.3967], ["O", "9b", 0.0241, 0.3459, 0.5581]], "relaxed_in": "r²SCAN+U (U = 1.7 eV on Mn)", "starting_structure": "a calculated one from the Alexandria database"}, "ground_state": {"method": "r²SCAN+U", "program": "dft", "energy_above_hull_meV_per_atom": 26, "magnetic_order": "antiferromagnetic"}, "notes_on_the_results": {"notes": ["The forces are those of the antiferromagnetic state that was calculated, at 0 K. Its spins then have less symmetry than the crystal, so the fit averages the force constants over their domains, and misses the harmonic forces by 0.7%. Heat that the spins carry is left out, and so is their scattering of phonons. That scattering would lower the lattice's part, above all where the spins are disordered. In our test at 300 K, MnF₂, MnO and MnTe, and NiO and Fe₂O₃ with a U, came out at 0.7 to 1.4 times their measured conductivities, but Cr₂O₃ at 3.4 times.", "The conductivity would be 4% higher without four-phonon scattering, and unchanged in the relaxation-time approximation.", "Our own correction for the longest sound waves, which phono3py's mesh samples poorly, gives 16% of the conductivity.", "The grains' walls are taken to scatter every phonon. The conductivity in grains includes 0.33 W/(m K) of tunnelling, which was calculated again with the walls' scattering added to the modes' widths. The values by axis within one grain include tunnelling.", "By the fitted force constants, the lowest optical mode at Γ is 183 cm⁻¹, moving the atoms mostly along c, with 79% of its kinetic energy on Ga (52% on Ga2 and 27% on Ga1) and 12% on Mn; and the lowest mode of the waves that double the cell, at q = (0, 0, 3/2), is 125 cm⁻¹, moving the atoms mostly perpendicular to c, with 52% of its kinetic energy on Ga (35% on Ga2 and 16% on Ga1), 24% on Mn and 23% on O (13% on O2 and 11% on O1). A mode can be low because its atoms are heavy, so these shares needn't show which atom is held most loosely.", "A separate calculation of its harmonic spectrum, by frozen waves, found no imaginary mode at its own wavevectors."]}, "run_times": {"this_property": ["Drawing of randomly displaced supercells: 3 s on 4 vCPUs (AMD EPYC).", "r²SCAN+U single point, 74 runs (spin-polarised): from 10 s (60 atoms, 6 k-points) to 1.8 min (100 atoms, 6 k-points) on 16 vCPUs, summing to 32 min.", "PBEsol+U single point (20 atoms, 60 k-points, spin-polarised): 34 s on 4 vCPUs (AMD EPYC).", "PBEsol+U single point (20 atoms, 210 k-points, spin-polarised): 29 s on 16 vCPUs (AMD EPYC).", "PBEsol+U relaxation (20 atoms, 60 k-points, spin-polarised, 5 steps): 18 s on 16 vCPUs (AMD EPYC).", "PBEsol+U single point with band energies, 3 runs (20 atoms, 210 k-points, spin-polarised): from 37 s (bands at 30 k-points) to 54 s (bands at 193 k-points) on 16 vCPUs (AMD EPYC), summing to 2.3 min.", "PBEsol+U DFPT permittivity and Born charges with their ground state (20 atoms, 90 k-points, further k-points of its own for the field's response, spin-polarised): 1.9 min on 16 vCPUs (AMD EPYC).", "phono3py and FourPhonon, phonon Boltzmann transport with three-phonon scattering and randomly sampled four-phonon processes, after a fit of force constants to given forces (10 atoms, 1,089 three-phonon q-points): 3.5 min on 16 vCPUs (Intel Xeon).", "Together these used 11 vCPU-hours."]}}